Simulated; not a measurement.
{"reaction": "InMe(OH)2 → InMe(OH) + OH", "what": "Loss of OH from dihydroxo(methyl)indium as a radical, in the gas", "ligands": {"Me": "methyl", "OH": "hydroxo"}, "about": "Each species is calculated as one uncharged molecule in vacuum, in its lowest form found, whatever its form in a real solid, liquid or vapour. Molecules are chosen to fill series, and some have never been made.", "series": ["Loss of OH from MMe(OH)2 as a radical, in the gas", "Loss of X from InMeX2 as a radical, in the gas", "Loss of OH from In(OH)2Z as a radical, in the gas", "Loss of OH from In(OH)ₙMe₃₋ₙ as a radical, in the gas"], "method": {"program": "The DFT code, in Gaussian basis sets, with all electrons and scalar relativity (X2C).", "structures": "Shapes, conformers and spins were searched with the learned potential OrbMol-v2. The lowest few of each spin were then relaxed in PBE0-D3(BJ), which also gave the harmonic vibrations. That used x2c-TZVPPall on C and H, and the energies' basis on other atoms.", "energies": "Single points on those structures, each with a search for lower electronic states, in x2c-TZVPPall (quadruple zeta from K on) with added diffuse functions, and with no counterpoise correction. Open shells are unrestricted, and so is a singlet where that lowers it. Each species has the spin that is lowest in ωB97M-V, which is the main method. ωB97M(2) is a double hybrid.", "CCSD(T)": "On restricted Hartree–Fock orbitals, in x2c-TZVPPall, plus MP2's change on going to x2c-QZVPPall with added diffuse functions. Hf to Hg instead have cc-pwCVTZ-PP and cc-pwCVQZ-PP, with core potentials. The valence is correlated, with any shells just under it, and the rest is frozen. It isn't extrapolated to a complete basis.", "thermal_terms": "An ideal gas at 1 bar, of rigid rotors with PBE0-D3(BJ)'s unscaled harmonic vibrations. The entropy of modes under about 100 cm⁻¹ is damped by Grimme's formula. Only one conformer counts, so entropies and free energies of floppy molecules are rough. All the methods share these terms, and the spin–orbit shift.", "charges_and_bond_orders": "Intrinsic charges and spin populations come from the DFT code's own form of intrinsic atomic orbitals, and bond orders are Wiberg–Mayer indices in similar orbitals.", "spin_orbit_coupling": "Its shift is that of self-consistent two-component PBE0, in a triple-zeta basis with spin–orbit core potentials on heavy atoms. A light degenerate radical has its first-order lowering instead, and a free F, Cl or Br atom has its hydride's shift plus that lowering (an atom's from the DFT code's built-in PBE atom)."}, "check_against_measurements": "This reaction counts as unchecked, as the check had too few cases like it. On 36 measured main-group bond enthalpies (nearly all to H, halogens or alkyls, and none of them to Ga or In), ωB97M-V is off by a mean of 10 kJ/mol (3.1%), and passes the marks that were set beforehand.", "check_of_the_search": "Of 139 random reactions that were searched again, with 2.5 times the effort and other random starts, 0 of 263 species and 2 of 32 saddles came out over 4 kJ/mol lower. The largest fall in a barrier was 41 kJ/mol (13%). The reaction enthalpies moved by a mean of 0.1 kJ/mol (0.04%). That leaves out 1 whose repeat hadn't ended.", "products_less_reactants": {"enthalpy_at_298_K_kJ_per_mol": {"ωB97M-V": 367.7, "PBE0-D3(BJ)": 351.4, "r²SCAN-D4": 350.0, "ωB97M(2)": 372.0, "CCSD(T)": 368.6}, "agreement": "The 5 values agree on its sign. They span 22 kJ/mol, or 6% of ωB97M-V's.", "its_parts_kJ_per_mol": {"ωB97M-V electronic energy": 379.5, "spin–orbit shift": -0.9, "PBE0-D3(BJ) zero-point energy": -15.2, "heating to 298 K": 4.3}, "PBE0-D3(BJ)_entropy_at_298_K_J_per_mol_K": 153, "ωB97M-V_Gibbs_energy_at_1_bar_kJ_per_mol": {"298 K": 322, "500 K": 290, "700 K": 259}, "D3(BJ)_dispersion's_part_of_PBE0's_value_kJ_per_mol": 2.3}, "the_broken_bond_in_PBE0-D3(BJ)": {"ligand": "OH", "distances_Å": {"In–O": 1.993}, "bond_order": 0.78, "relaxed_force_constant_N_per_m": 283, "ligand's_intrinsic_charge_e": -0.5, "ligand's_Bader_charge_e": -0.65, "electronic_energy_to_part_the_unrelaxed_fragments_kJ_per_mol": 370, "their_relaxation_afterwards_kJ_per_mol": {"the rest": -7, "the ligand": 0}}, "ceilings_on_the_rate": {"method": "A rough ceiling, as no path was searched: the equilibrium constant, times the rate at which the two products would rejoin if every collision of hard spheres 5 Å across did so, and at most kT/h. A barrier to rejoining, a change of spin or the need to line up makes the real rate lower, perhaps by powers of ten. It's the forward rate alone, in the high-pressure limit, so a small molecule at a reactor's pressure can be far slower, and a surface far faster. The rates aren't checked against measurements, and an error of 10 kJ/mol changes one 8-fold at 300 °C. The methods share their entropies, whose error can be tenfold too, and isn't in the spread.", "200 °C": {"log10_of_the_rate_per_s": {"ωB97M-V": -22.5, "PBE0-D3(BJ)": -20.7, "r²SCAN-D4": -20.6, "ωB97M(2)": -23.0, "CCSD(T)": -22.6}, "spread_across_methods_in_powers_of_ten": 2.4, "in_ωB97M-V": {"set_by": "the products' parting", "ΔH_kJ_per_mol": 367, "log10_of_the_prefactor_of_exp(−ΔH/RT)_per_s": 18.0}}, "300 °C": {"log10_of_the_rate_per_s": {"ωB97M-V": -15.5, "PBE0-D3(BJ)": -14.0, "r²SCAN-D4": -13.9, "ωB97M(2)": -15.9, "CCSD(T)": -15.6}, "spread_across_methods_in_powers_of_ten": 2.0, "in_ωB97M-V": {"set_by": "the products' parting", "ΔH_kJ_per_mol": 367, "log10_of_the_prefactor_of_exp(−ΔH/RT)_per_s": 18.0}}, "400 °C": {"log10_of_the_rate_per_s": {"ωB97M-V": -10.5, "PBE0-D3(BJ)": -9.3, "r²SCAN-D4": -9.1, "ωB97M(2)": -10.9, "CCSD(T)": -10.6}, "spread_across_methods_in_powers_of_ten": 1.7, "in_ωB97M-V": {"set_by": "the products' parting", "ΔH_kJ_per_mol": 366, "log10_of_the_prefactor_of_exp(−ΔH/RT)_per_s": 17.9}}}, "species": [{"species": "InMe(OH)2", "name": "dihydroxo(methyl)indium", "formula": "CH5InO2", "spin": "singlet", "starts_relaxed": {"by the learned potential": 32, "by DFT, until clearly higher": 2}, "in_PBE0-D3(BJ)": {"bonds_to_the_centre": [{"ligand": "Me", "count": 1, "distances_Å": {"In–C": 2.122}, "bond_order": 0.9, "relaxed_force_constant_N_per_m": 210, "ligand's_intrinsic_charge_e": -0.26}, {"ligand": "OH", "count": 2, "distances_Å": {"In–O": 1.993}, "bond_order": 0.78, "relaxed_force_constant_N_per_m": 283, "ligand's_intrinsic_charge_e": -0.5}], "angles_degrees": {"C–In–O": [124], "O–In–O": [113]}, "centre's_charge_e": {"intrinsic": 1.26, "Bader": 1.6}, "dipole_moment_D": 0.69, "highest_filled_level_eV": -8.18, "orbital_gap_eV": 6.93, "zero_point_energy_kJ_per_mol": 161.8, "entropy_at_298_K_J_per_mol_K": 359, "strongest_harmonic_infrared_bands_[cm⁻¹,km/mol]": [[322, 178], [582, 120], [596, 73], [774, 140], [3914, 76]], "atoms_Å": "In 0.000 0.000 0.000; C 0.690 -1.366 1.470; H 0.109 -2.285 1.409; H 1.742 -1.584 1.304; H 0.555 -0.931 2.459; O 1.143 0.706 -1.472; H 0.693 1.315 -2.059; O -1.858 0.717 -0.061; H -2.021 1.325 -0.783"}}, {"species": "InMe(OH)", "name": "hydroxo(methyl)indium", "formula": "CH4InO", "spin": "doublet", "⟨S²⟩_in_ωB97M-V": 0.757, "starts_relaxed": {"by the learned potential": 32, "by DFT, until clearly higher": 3}, "in_PBE0-D3(BJ)": {"bonds_to_the_centre": [{"ligand": "Me", "count": 1, "distances_Å": {"In–C": 2.202}, "bond_order": 0.88, "relaxed_force_constant_N_per_m": 135, "ligand's_intrinsic_charge_e": -0.25}, {"ligand": "OH", "count": 1, "distances_Å": {"In–O": 2.014}, "bond_order": 0.84, "relaxed_force_constant_N_per_m": 254, "ligand's_intrinsic_charge_e": -0.5}], "angles_degrees": {"C–In–O": [111]}, "centre's_charge_e": {"intrinsic": 0.75, "Bader": 0.95}, "centre's_intrinsic_spin_population": 0.64, "dipole_moment_D": 1.9, "highest_filled_level_eV": -5.59, "orbital_gap_eV": 2.76, "zero_point_energy_kJ_per_mol": 124.1, "entropy_at_298_K_J_per_mol_K": 329, "strongest_harmonic_infrared_bands_[cm⁻¹,km/mol]": [[303, 74], [551, 112], [724, 94], [3062, 8], [3915, 53]], "atoms_Å": "In 0.000 0.000 0.000; C 2.048 -0.477 -0.655; H 2.482 -1.232 -0.004; H 2.000 -0.845 -1.679; H 2.607 0.457 -0.607; O -0.336 1.983 -0.097; H -1.210 2.277 0.163"}}, {"species": "OH", "name": "hydroxyl radical", "formula": "HO", "smiles": "[OH]", "spin": "doublet", "⟨S²⟩_in_ωB97M-V": 0.753}], "run_times": ["search over shapes, conformers and spins, with the learned potential OrbMol-v2, 3 runs (2 to 9 atoms): 14 to 46 s each on 4 vCPUs (AMD EPYC, Intel Xeon).", "PBE0-D3(BJ) relaxations and vibrations, in the DFT code, 3 runs (2 to 9 atoms): 5 to 224 s each on 4 vCPUs (AMD EPYC).", "single points in four functionals, with PBE0's charges and bond orders, in the DFT code, 3 runs (2 to 9 atoms): 8 to 106 s each on 4 vCPUs (AMD EPYC).", "PBE0 single points without and with spin–orbit coupling, in the DFT code, 3 runs (2 to 9 atoms): 4 to 30 s each on 4 vCPUs (AMD EPYC).", "CCSD(T) in a triple-zeta basis, and MP2 in a quadruple-zeta one, in the DFT code, 2 runs (7 to 9 atoms): 35 to 50 s each on 8 vCPUs (AMD EPYC).", "CCSD(T) in a triple-zeta basis, and MP2 in a quadruple-zeta one, in the DFT code (2 atoms): 3 s on 4 vCPUs (AMD EPYC).", "PBE0-D3(BJ) single points of the two unrelaxed fragments, in the DFT code (7 atoms): 12 s on 4 vCPUs (AMD EPYC)."]}